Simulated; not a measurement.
{"formula": "K2SrP4O12", "space_group": "I-4", "property": "point defect", "of": {"defect": "interstitial K"}, "method": {"name": "HSE06 supercell at one k-point, with the atoms held where r²SCAN left them after a search in PBEsol, and corrected for its size", "program": "VASP 6.6.1, with our DFT code for the band gap and the permittivities, and pydefect 0.10.1 for the correction", "known_error": "This sort of defect wasn't checked systematically, but donors' levels deeper than 0.1 eV were 0.3 eV from measured ones on average, and anion vacancies' 0.5 eV."}, "notes": ["Only a few of its possible places were calculated, so a lower one may have been missed. Only the nearest neighbours are listed, so longer bonds may be left out.", "The remaining notes are on the crystal's structure and ground state.", "The gap in r²SCAN is typically 20 to 30% too narrow, by our tests."], "caution": "Some of these results are doubtful; see the notes after them.", "structure": {"cell": {"a": 7.441, "c": 10.164}, "sites": [["K", "4e", 0, 0, 0.1737], ["Sr", "2c", 0, 0.5, 0.25], ["P", "8g", 0.1586, 0.2193, 0.5338], ["O", "8g", 0.0535, 0.8045, 0.5651], ["O", "8g", 0.1134, 0.6926, 0.0415], ["O", "8g", 0.1887, 0.7521, 0.3369]], "relaxed_in": "r²SCAN", "starting_structure": "a measured one from the Crystallography Open Database"}, "values": {"host_band_gap_eV": 7.64, "stable_charges": [1, 0], "further_charges_may_be_stable": true, "transition_levels": [{"charges": "+1/0", "above_valence_band_eV": 6.92, "below_conduction_band_eV": 0.73}]}, "ground_state": {"method": "r²SCAN", "program": "our DFT code", "energy_above_hull_meV_per_atom": 0, "magnetic_order": "none"}, "notes_on_the_results": {"notes": ["Charges from +1 to −1 were calculated, in a supercell of 76 atoms whose images lie 10.5 Å apart. There, at one k-point, VASP relaxed five defect structures with PBEsol, and then, with r²SCAN, the best at each charge that the defect held. A relaxation stops, often at its first step in the second functional, once it is predicted to gain under 4 meV more in the first or 8 meV in the second, and that gain is counted. One that runs out of steps may have up to 50 meV left. The size correction (after Kumagai and Oba) uses a static permittivity of 5.5 to 6.1 by axis.", "VASP then ran HSE06 on two of the defect's structures and on the perfect cell, with the atoms held. Those are the states that were stable in r²SCAN or might become so, and the hybrid hasn't tested any other charge. The valence-band top is the perfect cell's highest level, moved by r²SCAN's step from its k-point to the true top, and the gap of 7.6 eV is HSE06's by our DFT code.", "As the Fermi level rises through the gap, the defect's charge goes from +1 to 0. (+1/0) lies 6.92 eV above the valence-band top and 0.73 eV below the conduction-band bottom. No negative state was found to be stable in the gap (but no starting structure put a second electron into the first one's distortion).", "Counting from the valence-band top, the study from r²SCAN's energies, in the same gap, has (+1/0) at 5.54 eV. Not all of that study's levels are settled.", "At a charge of +1, it has 12 O at 2.96 to 3.36 Å and 4 P at 3.26 Å. At a charge of 0, with one unpaired electron and 63% of the atoms' spin on one P and one O, it has 8 O at 2.65 to 3.12 Å.", "The study in r²SCAN traps an electron 2.10 eV from the conduction-band bottom, at a charge of 0. Methods can differ by half an eV or more on such a carrier, even on one structure.", "HSE06 often makes so wide a gap too narrow, by a few tenths of an eV or, in the widest, by over 2 eV, so levels may lie further from one edge or both than is given, and one just inside the true gap may be missed."]}, "run_times": {"this_property": ["Our DFT code, r²SCAN single point (19 atoms, 45 k-points): 7 s on 4 vCPUs (Intel Xeon).", "Our DFT code, HSE06 single point with band energies (19 atoms, 16 k-points, bands at 1 k-point): 42 s on 16 vCPUs (Intel Xeon).", "Our DFT code, r²SCAN single point with band energies (19 atoms, 4×4×4 k-mesh, bands at 4 k-points): 13 s on 4 vCPUs (Intel Xeon).", "Our DFT code, r²SCAN DFPT Γ-point phonons, permittivity and Born charges with their ground state (19 atoms, 45 k-points): 7.2 min on 16 vCPUs (Intel Xeon).", "pydefect, finite-size charge corrections, 10 runs: 2 to 6 s each on 4 vCPUs (AMD EPYC), summing to 25 s.", "Its runs, timed or not, include those on the perfect crystal, and the semilocal search for the defect's structures."]}}